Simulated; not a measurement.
{"series": "The slip by 1/3[2 -1 -1 0] on (0 0 0 1) in hcp crystals", "what_changes": "the crystal", "about": "These values are gathered from the members' own records, and the series may have further members that aren't given here. A pair of members is compared in the methods that have both. The methods disagree on it if two put it in opposite orders, each by more than any stated margin, and it's otherwise too close to tell if one is within that margin. Signs are counted likewise. A percentage is null where the mean size is within the margin. Agreement between methods doesn't show that they're right.", "quantities": [{"quantity": "the highest energy on the straight path, in mJ/m²", "methods_and_checks": [{"for": ["Be", "Mg", "Sc", "Ti", "Zn", "Y", "Zr", "Ru", "Cd", "Hf", "Re", "Os"], "about": "r²SCAN relaxed a member in the DFT code, with plane waves and PAW, and any other functional is a single point on that structure, scaled to its own volume but for HSE06 and TASK. The energy of slip hasn't been checked against measurements."}, {"for": ["Co"], "about": "The energy of slip hasn't been checked against measurements."}], "members": [{"member": "Be", "r2SCAN": 1675.0, "PBEsol": 1608.0, "RPBE": 1547.0, "LDA": 1663.0}, {"member": "Mg", "r2SCAN": 322.0, "PBEsol": 278.0, "RPBE": 258.0, "LDA": 284.0}, {"member": "Sc", "r2SCAN": 410.0, "PBEsol": 437.0, "RPBE": 404.0, "LDA": 438.0}, {"member": "Ti", "note": "r²SCAN gave atoms moments of up to 0.52 μB, though the host isn't a magnet. It tends to overstate metals' magnetism. The free path has a cusp or a jump between two of its points, so its true top may lie between them.", "r2SCAN": 508.0, "PBEsol": 480.0, "RPBE": 470.0, "LDA": 467.0}, {"member": "Co"}, {"member": "Zn", "r2SCAN": 271.0, "PBEsol": 340.0, "RPBE": 208.0, "LDA": 350.0}, {"member": "Y", "r2SCAN": 372.0, "PBEsol": 358.0, "RPBE": 361.0, "LDA": 336.0}, {"member": "Zr", "note": "The free path has a cusp or a jump between two of its points, so its true top may lie between them.", "r2SCAN": 483.0, "PBEsol": 449.0, "RPBE": 453.0, "LDA": 426.0}, {"member": "Ru", "r2SCAN": 1547.0, "PBEsol": 1613.0, "RPBE": 1398.0, "LDA": 1662.0}, {"member": "Cd", "note": "The free path has a cusp or a jump between two of its points, so its true top may lie between them.", "r2SCAN": 141.0, "PBEsol": 158.0, "RPBE": 68.3, "LDA": 169.0}, {"member": "Hf", "note": "The free path has a cusp or a jump between two of its points, so its true top may lie between them.", "r2SCAN": 637.0, "PBEsol": 596.0, "RPBE": 572.0, "LDA": 596.0}, {"member": "Re", "r2SCAN": 1575.0, "PBEsol": 1621.0, "RPBE": 1481.0, "LDA": 1630.0}, {"member": "Os", "r2SCAN": 2021.0, "PBEsol": 2046.0, "RPBE": 1833.0, "LDA": 2075.0}]}, {"quantity": "the highest energy on the path that relaxes sideways, in mJ/m²", "methods_and_checks": [{"for": ["Be", "Mg", "Sc", "Ti", "Zn", "Y", "Zr", "Ru", "Cd", "Hf", "Re", "Os"], "about": "r²SCAN relaxed a member in the DFT code, with plane waves and PAW, and any other functional is a single point on that structure, scaled to its own volume but for HSE06 and TASK. The energy of slip hasn't been checked against measurements."}, {"for": ["Co"], "about": "The energy of slip hasn't been checked against measurements."}], "members": [{"member": "Be", "r2SCAN": 857.0, "PBEsol": 830.0, "RPBE": 804.0, "LDA": 856.0}, {"member": "Mg", "r2SCAN": 113.0, "PBEsol": 95.1, "RPBE": 88.4, "LDA": 97.8}, {"member": "Sc", "r2SCAN": 250.0, "PBEsol": 240.0, "RPBE": 229.0, "LDA": 232.0}, {"member": "Ti", "note": "r²SCAN gave atoms moments of up to 0.52 μB, though the host isn't a magnet. It tends to overstate metals' magnetism. The free path has a cusp or a jump between two of its points, so its true top may lie between them.", "r2SCAN": 449.0, "PBEsol": 403.0, "RPBE": 387.0, "LDA": 396.0}, {"member": "Co"}, {"member": "Zn", "r2SCAN": 159.0, "PBEsol": 164.0, "RPBE": 98.4, "LDA": 172.0}, {"member": "Y", "r2SCAN": 198.0, "PBEsol": 169.0, "RPBE": 182.0, "LDA": 150.0}, {"member": "Zr", "note": "The free path has a cusp or a jump between two of its points, so its true top may lie between them.", "r2SCAN": 356.0, "PBEsol": 249.0, "RPBE": 288.0, "LDA": 211.0}, {"member": "Ru", "r2SCAN": 1013.0, "PBEsol": 1033.0, "RPBE": 904.0, "LDA": 1070.0}, {"member": "Cd", "note": "The free path has a cusp or a jump between two of its points, so its true top may lie between them.", "r2SCAN": 69.2, "PBEsol": 73.3, "RPBE": 24.6, "LDA": 80.2}, {"member": "Hf", "note": "The free path has a cusp or a jump between two of its points, so its true top may lie between them.", "r2SCAN": 505.0, "PBEsol": 441.0, "RPBE": 431.0, "LDA": 428.0}, {"member": "Re", "r2SCAN": 657.0, "PBEsol": 732.0, "RPBE": 653.0, "LDA": 753.0}, {"member": "Os", "r2SCAN": 1359.0, "PBEsol": 1349.0, "RPBE": 1221.0, "LDA": 1375.0}]}]}